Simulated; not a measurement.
{"formula": "C12H26Cl2N2O2", "space_group": "P-1", "property": "band gap", "method": {"name": "HSE06, without phonons or spin–orbit coupling, but for the values that name the coupling", "program": "dft", "known_error": "In our tests on crystals of molecules or rare-gas atoms, HSE06's gap was 2 to 4.6 eV narrower than our G₀W₀'s and 3.8 narrower than one measured band gap, though 0.3 above one edge of absorption."}, "notes": ["Coordinates of k are in the reciprocal axes of the conventional cell."], "structure": {"cell": {"a": 5.702, "b": 7.066, "c": 9.888, "alpha": 104.45, "beta": 95.24, "gamma": 110.03}, "sites": [["C", "2i", 0.0167, 0.035, 0.4338], ["C", "2i", 0.1286, 0.8956, 0.8467], ["C", "2i", 0.1198, 0.7544, 0.7009], ["C", "2i", 0.1654, 0.7666, 0.946], ["C", "2i", 0.2954, 0.6224, 0.8693], ["C", "2i", 0.3268, 0.6707, 0.7276], ["H", "2i", 0.0194, 0.3307, 0.0385], ["H", "2i", -0.0225, 0.9, 0.3405], ["H", "2i", 0.0633, 0.3782, 0.3394], ["H", "2i", 0.0424, 0.0688, 0.1464], ["H", "2i", 0.1674, 0.7617, 0.4955], ["H", "2i", 0.1726, 0.4564, 0.8456], ["H", "2i", 0.2088, 0.1491, 0.4454], ["H", "2i", 0.291, 0.0457, 0.8709], ["H", "2i", 0.2754, 0.8677, 0.0511], ["H", "2i", 0.3475, 0.9865, 0.6225], ["H", "2i", 0.422, 0.4381, 0.6327], ["H", "2i", 0.4773, 0.6466, 0.9314], ["H", "2i", 0.5127, 0.7993, 0.741], ["O", "2i", 0.2966, 0.4975, 0.6096], ["N", "2i", 0.1662, 0.8646, 0.5902], ["Cl", "2i", 0.3596, 0.7269, 0.3004]], "relaxed_in": "r²SCAN+rVV10", "starting_structure": "a measured one from the Crystallography Open Database"}, "values": {"band_gap_eV": 7.08, "gap_type": "indirect, but nearly direct", "valence_top_at": "zone-boundary point k = (0.5, 0, −0.5)", "conduction_bottom_at": "zone-boundary point k = (0.5, 0, 0)", "least_direct_gap_eV": 7.09, "least_direct_gap_at": "zone-boundary point k = (0.5, 0, −0.5)", "band_gap_with_spin_orbit_eV": 7.08}, "ground_state": {"method": "r²SCAN+rVV10", "program": "dft", "energy_above_hull_meV_per_atom": 115, "band_gap_eV": 5.99, "magnetic_order": "none"}, "notes_on_the_results": {"notes": ["Spin–orbit coupling doesn't change the gap in r²SCAN on this structure, and so is taken not to change HSE06's."]}, "run_times": {"this_property": ["HSE06 single point with band energies (44 atoms, 18 k-points, bands at 8 k-points): 20 s on 16 vCPUs (AMD EPYC).", "r²SCAN single point, 2 runs (44 atoms): 6 s (36 k-points) and 12 s (120 k-points) on 16 vCPUs (AMD EPYC).", "r²SCAN single point with band energies, 2 runs (44 atoms, 36 k-points): 8 s (bands at 33 k-points) and 12 s (bands at 116 k-points) on 16 vCPUs (AMD EPYC).", "r²SCAN+SOC single point with band energies (44 atoms, 36 k-points, with a search for the band edges over many further k-points): 16 s on 16 vCPUs (AMD EPYC).", "Together these used 20 vCPU-minutes.", "Of these, the runs added for a study of the band edges with spin–orbit coupling (methods run: r²SCAN, r²SCAN+SOC) used 14 vCPU-minutes.", "A calculation may also rest on runs that weren't added for it."]}}